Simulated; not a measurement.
{"formula": "Cs2BaPb2Se4", "space_group": "C2/m", "property": "Bader charges", "method": {"name": "r²SCAN+rVV10, with Bader's analysis of the density", "program": "our DFT code", "known_error": "In our tests on over 100 crystals, our DFT code's and VASP's mean charges of an element differed by 0.01 e in the median, and by about 0.3 e at most, in perchlorates, where our DFT code's match a calculation with all the electrons."}, "notes": ["Sites are numbered by element in the order of the structure's list, and are given only where an element's atoms differ by 0.05 e or more.", "A Bader charge is not an oxidation state: in a salt it's usually smaller, and in an alloy it also counts how the atoms share the space.", "Our own script averages the atoms' charges, and gives any maximum of the density on a bond between two like atoms of a non-metal or metalloid to those atoms.", "The values leave out spin–orbit coupling.", "The remaining notes are on the crystal's structure and ground state.", "With spin–orbit coupling a gap in r²SCAN+rVV10 is usually too narrow, so it needn't be nearer the real one than the gap without."], "caution": "The crystal's structure or ground state is in some doubt; see the notes after the results.", "structure": {"cell": {"a": 19.111, "b": 4.379, "c": 9.085, "beta": 118.28}, "sites": [["Cs", "4i", 0.1177, 0, 0.5464], ["Ba", "2a", 0, 0, 0], ["Pb", "4i", 0.3099, 0, 0.9605], ["Se", "4i", 0.1906, 0, 0.2433], ["Se", "4i", 0.4609, 0, 0.219]], "relaxed_in": "r²SCAN+rVV10", "starting_structure": "a calculated one from the Alexandria database"}, "values": {"mean_charges_e": {"Cs": 0.79, "Ba": 1.42, "Pb": 0.66, "Se": -1.08}, "charges_of_unlike_sites_e": {"Se1": -1.01, "Se2": -1.15}, "mean_basin_volumes_Å3": {"Cs": 39.3, "Ba": 27.6, "Pb": 29.8, "Se": 42.1}}, "ground_state": {"method": "r²SCAN+rVV10", "program": "our DFT code", "energy_above_hull_meV_per_atom": 12, "magnetic_order": "none"}, "notes_on_the_results": {"notes": ["The remaining notes are on the crystal's structure and ground state.", "Spin–orbit coupling narrows the gap in r²SCAN+rVV10 little, if at all. In our tests on such compounds of Pb, Bi or Po, that gap was typically 20 to 30% narrower than HSE06's, which may itself be too wide."]}, "run_times": {"this_property": ["Our DFT code, r²SCAN+rVV10 single point with Bader charges (9 atoms, 135 k-points): 9 s on 16 vCPUs (Intel Xeon)."]}}